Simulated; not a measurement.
{"formula": "InS", "space_group": "Pnnm", "property": "Seebeck coefficient against doping and temperature", "of": {"carriers": "electrons"}, "method": {"name": "Boltzmann equation at a constant relaxation time, on HSE06's bands with spin–orbit coupling, as our own script fitted them to its levels and r²SCAN's", "program": "The DFT code and BoltzTraP2 26.3.1", "known_error": "In our only tests with gaps over 1 eV in r²SCAN, on three oxides and TiCoSb, whose gaps reach 2.2 eV, it fell short of all 14 measured coefficients, typically by a third. Our checks add no k-points between the lines that a note describes, so a value can occasionally be off by several times what they show, above all where many bands cross near an edge, as in a supercell."}, "notes": ["Each mass is that of one parabolic band with as many electrons and the same conductivity or Seebeck coefficient.", "The values without an axis are for grains of all orientations side by side.", "While one sign of carrier conducts, the coefficient depends on how the relaxation time changes with energy, and not on its length. The second set of values has scattering in proportion to the density of states, which in doped crystals missed measurements by more, nearly always falling short, and sometimes had the wrong sign.", "Doping only moves the Fermi level in the static crystal's bands, which is crude at 10²¹ per cm³. Phonon drag and polarons are left out, and whether the crystal can be so doped or so heated isn't calculated.", "The remaining notes are on the crystal's structure and ground state.", "The gap in r²SCAN is typically 20 to 30% too narrow, by our tests."], "caution": "Some of these results are doubtful; see the notes after them.", "structure": {"cell": {"a": 4.706, "b": 10.657, "c": 3.964}, "sites": [["In", "4g", 0.124, 0.1194, 0], ["S", "4g", 0.042, 0.6552, 0]], "relaxed_in": "r²SCAN", "starting_structure": "a calculated one from the Materials Project"}, "values": {"net_doping_per_cm3": [1e+18, 1e+19, 1e+20, 1e+21], "seebeck_coefficient_microvolt_per_K": {"300 K": [-438, -244, -88, null], "600 K": [-529, -333, -152, null], "900 K": [-589, -392, -205, -101]}, "seebeck_coefficient_with_scattering_by_density_of_states_microvolt_per_K": {"300 K": [-389, -198, -51, null], "600 K": [-475, -279, -104, 0], "900 K": [-526, -330, -144, -14]}, "seebeck_coefficient_by_axis_microvolt_per_K": {"a": {"300 K": [null, null, -96, -19], "600 K": [-542, -345, -164, -46], "900 K": [-598, -400, -211, -78]}, "b": {"300 K": [-434, -241, null, null], "600 K": [-520, -323, -140, null], "900 K": [-576, -379, -192, null]}, "c": {"300 K": [-441, -248, -94, -40], "600 K": [-540, -344, -165, -72], "900 K": [-604, -407, -221, -101]}}, "conductivity_over_relaxation_time_1e18_per_ohm_m_s": {"300 K": [0.075, 0.74, 6.8, 45], "600 K": [0.068, 0.68, 6.3, 45], "900 K": [0.062, 0.62, 5.8, 45]}, "conductivity_over_relaxation_time_by_axis_1e18_per_ohm_m_s": {"a": {"300 K": [null, null, 3.9, 29], "600 K": [0.039, 0.39, 3.8, 28], "900 K": [0.037, 0.37, 3.7, 27]}, "b": {"300 K": [0.12, 1.2, null, null], "600 K": [0.11, 1.1, 9.6, null], "900 K": [0.093, 0.92, 8.4, 58]}, "c": {"300 K": [0.06, 0.59, 5.7, 51], "600 K": [0.057, 0.57, 5.6, 51], "900 K": [0.055, 0.55, 5.4, 49]}}, "fermi_level_above_the_conduction_band_bottom_eV": {"300 K": [-0.07, 0.0, 0.11, 0.44], "600 K": [-0.19, -0.07, 0.08, 0.42], "900 K": [-0.34, -0.16, 0.05, 0.39]}, "conductivity_mass_in_electron_masses": {"300 K": [0.38, 0.38, 0.41, 0.62], "600 K": [0.41, 0.42, 0.45, 0.63], "900 K": [0.46, 0.46, 0.48, 0.63]}, "seebeck_mass_in_electron_masses": {"300 K": [0.65, 0.65, 0.67, null], "600 K": [0.66, 0.66, 0.67, null], "900 K": [0.7, 0.7, 0.72, 1.2]}, "highest_power_factor_over_relaxation_time_1e10_W_per_m_K2_s": {"300 K": null, "600 K": null, "900 K": 46}, "doping_at_that_power_factor_per_cm3": {"300 K": null, "600 K": null, "900 K": 1e+21}, "seebeck_coefficient_at_that_power_factor_microvolt_per_K": {"300 K": null, "600 K": null, "900 K": -101}, "with_a_coefficient_of_at_least_100_microvolt_per_K": {"highest_power_factor_over_relaxation_time_1e10_W_per_m_K2_s": {"600 K": null}, "doping_at_that_power_factor_per_cm3": {"600 K": null}, "seebeck_coefficient_at_that_power_factor_microvolt_per_K": {"600 K": null}}, "gap_of_these_bands_eV": 2.21}, "ground_state": {"method": "r²SCAN", "program": "dft", "energy_above_hull_meV_per_atom": 0, "magnetic_order": "none"}, "notes_on_the_results": {"notes": ["The bands are r²SCAN's, corrected by a fit to HSE06's own levels at 49 k-points. Near the edges the fit misses a point that is left out of it by about 3 meV, on average.", "The bands have a gap of 2.21 eV.", "Within 0.3 eV of their bottom, the conduction bands have minima at a point near k = (0, 0.28, 0) (2 valleys). Here k is in the reciprocal axes of the conventional cell. Valleys with a barrier of under 15 meV between them count as one. Where two bands cross, the interpolation can make the crossing look like a valley.", "The sums count the calculated bands' states within 1.2 eV of the band edges, with BoltzTraP2's limit on the Fermi function's argument (fd._FD_XMAX) set to 60. For the second set, our script finds the mean squared velocity at each energy in bins of 0.005 meV, on up to eight randomly shifted k-meshes.", "BoltzTraP2 interpolated the bands from 1,037 k-points that symmetry leaves distinct, and misses further points near the edges by about 3 meV. The crystal's lattice planes lie up to 10.7 Å apart, so each k-point near a band edge was put on a line of 12 across the zone, at right angles to those planes. As a check, the sums were repeated with lines of half as many, and with a Fourier series that is smoother from one line to the next, each time with other random shifts. That changes the given tables of Seebeck coefficients and conductivities by 5% or less, with a coefficient's size taken as at least 86 μV/K and at most 500. Any that it changes by over 5%, or doesn't give, is null, as is an axis's coefficient wherever its conductivity is. So is any mass or power factor that rests on one, or itself changes by over 10%, or whose best doping isn't settled.", "The highest power factor is sought among the dopings of 10¹⁷ to 10²¹ per cm³ that give the coefficient the carriers' own sign, and leave the Fermi level within 0.5 eV of the gap. At 900 K it is still rising at one of those limits.", "The remaining notes are on the crystal's structure and ground state.", "The crystal's relaxation began in space group P2_1/c with 8 atoms in the primitive cell, and ended within 0.03 Å of the higher symmetry of space group Pnnm."]}, "run_times": {"this_property": ["r²SCAN+SOC single point with band energies, 8 runs (8 atoms, 48 k-points): from 9 s (bands at 46 k-points) to 34 s (bands at 163 k-points) on 16 vCPUs, summing to 2.8 min.", "r²SCAN+SOC single point with band energies, 3 runs (8 atoms, 48 k-points): from 9 s (bands at 12 k-points) to 17 s (bands at 7 k-points) on 4 vCPUs (AMD EPYC), summing to 37 s.", "Gaussian-process model of a hybrid's correction to the bands, 3 runs: 1 s each on 4 vCPUs (Intel Xeon), summing to 3 s.", "HSE06+SOC single point with band energies, 2 runs (8 atoms, 30 k-points, light settings): 78 s (bands at 21 k-points) and 90 s (bands at 16 k-points) on 16 vCPUs (AMD EPYC).", "BoltzTraP2, band interpolation and Boltzmann transport, 3 runs (8 atoms, 6 bands): from 20 s (1,037 irreducible k-points) to 35 s (748 irreducible k-points) on 4 vCPUs (AMD EPYC), summing to 89 s.", "BoltzTraP2, band interpolation and search for valleys (8 atoms, 6 bands, 358 irreducible k-points): 14 s on 4 vCPUs (AMD EPYC).", "Together these used 99 vCPU-minutes."]}}